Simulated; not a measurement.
{"formula": "Co2NiAl", "space_group": "I-4m2", "property": "magnetocrystalline anisotropy and orbital moments", "method": {"name": "r²SCAN with spin–orbit coupling, in the projected form, by second variation, summed by tetrahedra", "program": "dft", "known_error": "On 20 ferromagnetic metals in our tests, given their measured structures and orders, it had the measured easy direction for 16 and the anisotropy constant within a factor of two for 10, but another order can reverse its sign. r²SCAN has no unique form for spins that can tilt. On 60 random magnets with small cells, in the DFT code but with smearing, older PAW data and coarser k-meshes, the spin–orbit part in its multicollinear form, which we trust less, differed from the projected form's by a median of 21%, and had the other sign for 6. In the projected form, second variation came within 10% of self-consistent runs for 56 of the 58 of those that had both."}, "notes": ["The anisotropy field is 2K/M, the magnetic hardness is √(K/μ₀M²), and the bound on the energy product is for a coercivity as large as that field.", "The anisotropy is for 0 K, and includes the dipolar energy. We haven't tested the orbital moments against measurements.", "An element's sites are numbered as they come in the structure.", "The remaining notes are on the crystal's structure and ground state.", "r²SCAN puts the magnetic metals Cr, Fe and Co too low in energy beside many of their compounds, so one that has been made can seem unstable, most of all where that element is among its competing phases.", "r²SCAN can give a metal moments that are too large, or that the real one lacks, and can choose the wrong order."], "caution": "The crystal's structure or ground state is in some doubt; see the notes after the results.", "structure": {"cell": {"a": 3.985, "c": 5.754}, "sites": [["Co", "2a", 0, 0, 0], ["Co", "2c", 0, 0.5, 0.25], ["Ni", "2b", 0, 0, 0.5], ["Al", "2d", 0, 0.5, 0.75]], "relaxed_in": "r²SCAN", "starting_structure": "a calculated one from the Alexandria database"}, "values": {"anisotropy_constant_MJ_per_m3": 1.22, "anisotropy_energy_meV_per_magnetic_atom": 0.12, "easy_axis": "c", "direction_is_clear_of_the_k_point_error": true, "anisotropy_field_T": 3.1, "magnetic_hardness_parameter": 1.26, "bound_on_the_energy_product_kJ_per_m3": 193, "spin_magnetisation_T": 0.99, "orbital_moments_μB": {"spins along c": {"Co1": 0.061, "Co2": 0.077, "Ni": 0.02, "Al": -0.002}, "spins along a": {"Co1": 0.055, "Co2": 0.084, "Ni": 0.03, "Al": -0.002}}}, "ground_state": {"method": "r²SCAN", "program": "dft", "energy_above_hull_meV_per_atom": 91, "magnetic_order": "ferromagnetic"}, "notes_on_the_results": {"notes": ["Spin–orbit coupling is added to the collinear state by second variation. In r²SCAN the spin moments within atomic spheres are Co1 1.67, Co2 1.92, Ni 0.54, Al −0.04 μB. The magnetic atoms are taken to be those of Co1, Co2 and Ni.", "The easy axis is c. Spins at right angles to it, along a, cost 0.116 meV per magnetic atom more, so K = 1.22 MJ/m³, to within about 0.08 from the k-points and how they are summed.", "In meV per magnetic atom, the energy along a less that along c is made of +0.111 from spin–orbit coupling in second variation with smearing, +0.005 from removing the smearing and +0.000 from the dipolar fields between the atoms (without a sample's shape). Half the change in each element's spin–orbit energy is Co +0.092, Ni +0.019, Al −0.001. That splits what two elements cause together equally between them, and would add up to the first part if second order were exact.", "Orbital moments are means over a site's atoms, projected on orthogonalised (Löwdin) atomic orbitals, in second variation, and positive where parallel to the atom's spin.", "The dipolar part is summed over the spin density of the run without spin–orbit coupling. It leaves out each atom's field on itself, taking an atom to be all the points that lie nearest to it.", "In its projected form, r²SCAN sees the spin density only along the direction that is being tested, so a tilt of the spins away from that direction has no exchange field.", "The finest k-mesh has 8,000 points. The directions' energies are summed on it by tetrahedra, which have no smearing but converge more slowly with the k-mesh. The density, the spin and orbital moments and the elements' shares have a Gaussian smearing of 0.1 eV. The PAW data and the cutoff, of 561 eV, are the defaults of the DFT code.", "The remaining notes are on the crystal's structure and ground state.", "The crystal's relaxation moved far from the starting structure.", "The crystal's structure is within 0.1 Å of space group F-43m."]}, "run_times": {"this_property": ["r²SCAN single point (4 atoms, 10×10×10 k-mesh, spin-polarised): 18 s on 4 vCPUs (Intel Xeon).", "NumPy and SciPy, dipolar sum over the spin density: 2 s on 4 vCPUs (Intel Xeon).", "r²SCAN single point with force-theorem magnetic anisotropy, continued from the converged state (4 atoms, 10×10×10 k-mesh, 20×20×20 k-mesh for the non-self-consistent bands, spin-polarised): 1.9 min on 4 vCPUs (Intel Xeon).", "Together these used 9.1 vCPU-minutes."]}}